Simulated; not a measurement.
{"property": "formation energy and charge levels of a defect in a 2D semiconductor or insulator", "host": "monolayer ZrSe₂ (1T)", "formula": "ZrSe2", "defect": "an adatom of Bi", "symbol": "Bi_ad", "series": ["Adatoms on monolayer ZrSe₂, with what is put in changing", "Monolayers with Bi as an adatom, with the host changing"], "method": "Plane-wave PAW DFT in our DFT code, on a free-standing monolayer that repeats only in its plane, with no symmetry and no vibrations. r²SCAN+rVV10 made 111 rough relaxations in a cell of 36 sites at one k-point, from different sites, remade bonds, random moves and net spins, and from the lowest neutral shapes among 120 relaxations in the learned potential PET-MAD and in another. r²SCAN+rVV10 relaxed the lowest few at each charge in the main cell of 108 sites at Γ, and HSE06, which has no dispersion here, relaxed the lowest few of those, and each charge's shape at the next. r²SCAN+rVV10 also tried HSE06's lowest. rev-vdW-DF2 relaxed only r²SCAN+rVV10's lowest, or failing that HSE06's. Each of these three functionals has its own lattice, which is held. Forces were brought under 0.025 eV/Å. The charges from −2 to +2 were tried. The screened hybrid is a single point on HSE06's structure. It is r²SCAN with a share of exact exchange that follows the sheet's calculated screening, from 7% at short range to 100% at long range. Spin–orbit coupling is only in the values that name it, which are single points with any moment along the normal. Each listed charge's lowest state in the main cell was tested by our DFT code's search for lower electronic states. A charged cell is corrected to a lone defect by our own form of the dielectric-slab correction (after Komsa and others, Phys. Rev. X 4, 031044), with r²SCAN+rVV10's static polarisabilities and the far atoms' potentials.", "lab_check_and_known_error": "This kind missed its lab check for levels, sites and ionisation energies, and passed it for the type of doping. The levels were measured by tunnelling in Mo and W dichalcogenides on substrates, while these sheets are free, and are themselves uncertain by 0.1 to 0.35 eV. With spin–orbit shifts added, HSE06's one-electron levels missed 21 measured depths by 0.30 eV on average (14% of the gap, against a mark of 10%), mostly by being shallower, and ordered 87% of clearly different pairs rightly. Its charge transition levels missed 12 by 0.29 eV (15%), the screened hybrid's by 0.27 (14%), and both ordered only 55% rightly. HSE06 had the measured type of doping in 24 of 26 cases, and the site, shape or spin in 10 of 14, some of them measured on thicker crystals, and two hosts' ionisation energies missed by 3% on average. Before doubtful measurements were set aside those were 25 of 29, 10 of 15 and, for three hosts, 6%. No formation energy was checked against a measurement. In r²SCAN+rVV10, and mostly in Mo and W dichalcogenides, a cell about twice as large moved formation energies and levels by 0.02 eV on average (under 1% of the mean energy or gap), though a shallow carrier's can move by 0.2. In that functional VASP repeated 49 formation energies to 0.02 eV on average (0.7% of their mean size), and 99 levels to under 0.01 eV (0.3% of the gap). In 59 cases from across this kind, a search with three times the starts found an HSE06 state that was over 0.1 eV lower (4% of a typical gap) at 10 of 195 charges, by up to 0.85 eV, though at none in a Mo or W dichalcogenide.", "definitions": "A defect counts as named while its guests stay near their sites and no other atom leaves its own by most of a bond. Other defects of the same atoms, such as swaps, weren't searched in full. Charge transition levels are thermodynamic, between the lowest shapes and spins found at each charge, and include the weakly screened energy of charging a sheet in vacuum. Of the band gaps, only the screened hybrid's and G₀W₀'s have that energy too, so a level just beyond another method's edge (a negative depth) can be inside a free sheet's gap. The screened hybrid's depths can be a few tenths of an eV too large, as its gap is mostly wider than G₀W₀'s and lacks spin–orbit coupling. A substrate or a dielectric would narrow the gap, and make donors and acceptors shallower. A carrier spreads over the cell if its mean weight on the outer half of the atoms is over 60% of that on all. A charge that is only such a carrier isn't counted, and a method that doesn't hold a charge has no value for its levels. A defect that is positive at mid-gap acts as a donor, and one that is negative as an acceptor, while a neutral one may still be a deep trap. There two charges are given where a level lies within 0.1 eV, and a neutral defect's spread carrier counts as given up. The screening length is 2π times the in-plane polarisability. One-electron levels are Kohn–Sham eigenvalues above that method's valence band, aligned by the far atoms with no charge correction. They're among the ten bands on either side of the last filled one, less those that spread over the cell. Without spin or spin–orbit coupling each holds two electrons. HSE06's solid reservoirs have r²SCAN+rVV10's cells, which are scaled to its own minimum unless they hold layers, chains or molecules. In a limit that is rich in one of the host's elements, the monolayer sets the other's, and no further compound is considered. A method in which the monolayer is unstable against its elements has no such limits. Heights count from the bent sheet, and nearest atoms are in Å from the defect's middle, with z along the normal. Moments are Hirshfeld's. A small v is a vacancy.", "notes": ["Bi_ad(+1) is counted, in r²SCAN+rVV10 and the runs that start from it, with another shape. There: One Bi lies 1.45 Å beyond the sheet's outer plane of atoms, in line with a site of Zr along the normal, with 3 Se at 2.77 and 2.79 (×2) Å and 1 Zr at 2.91 Å.", "Bi_ad(0) is counted, in r²SCAN+rVV10 and the runs that start from it, with another shape. There: One Bi lies 1.71 Å beyond the sheet's outer plane of atoms, with 2 Se at 2.76 Å and 1 Zr at 3.04 Å. The sheet bends by 0.2 Å across the cell.", "Bi_ad(0) ended with another shape in rev-vdW-DF2 than it started with.", "At the charge -1, HSE06 didn't hold a further electron at the defect.", "At the charge -2, r²SCAN+rVV10 didn't hold a further electron at the defect."], "host_values": {"lattice_constants_Å": {"HSE06": [3.792], "r²SCAN+rVV10": [3.793], "rev-vdW-DF2": [3.777]}, "bonds_in_HSE06_Å": {"Zr–Se": [2.69]}, "band_gap_eV": {"HSE06": 1.21, "screened hybrid": 1.82, "r²SCAN+rVV10": 0.84, "rev-vdW-DF2": 0.46, "r²SCAN+rVV10 with spin–orbit coupling": 0.69, "G₀W₀ from r²SCAN, on HSE06's structure": 1.74}, "valence_band_from_the_vacuum_eV": {"HSE06": -6.18, "screened hybrid": -6.5, "r²SCAN+rVV10": -5.99, "rev-vdW-DF2": -5.76, "r²SCAN+rVV10 with spin–orbit coupling": -5.83}, "static_screening_length_in_r²SCAN+rVV10_Å": 169.1, "carriers_trapped_by_the_perfect_sheet": {"about": "In the same cells and methods, the sheet with no defect was searched for a pair of holes or of electrons that traps itself, from joined atoms and broken bonds, and in HSE06 for a single carrier, from a few distortions. A positive depth means that they are lower trapped than in the band, and a negative one that the state is metastable. No barrier to trapping was calculated, and none of this was checked against a measurement.", "states": [{"carriers": "two holes", "structure_in_HSE06": "Of the host's atoms, these have drawn together: Se–Se from 3.79 to 2.39 Å. Of the host's atoms, these have drawn apart: Se–Zr from 2.69 to 3.69 Å (×2). The sheet bends by 0.3 Å across the cell.", "transition": "(+2/0)", "above_the_valence_band_eV": {"HSE06": -0.48, "screened hybrid": -0.25, "r²SCAN+rVV10": -0.73}}]}, "formation_energy_eV_per_formula_unit": {"HSE06": -4.71, "r²SCAN+rVV10": -4.49, "rev-vdW-DF2": -3.9}}, "formation_energy_when_neutral_eV": {"caution": "Some of these results are doubtful; see the notes after them.", "from solid Bi (R-3m)": {"HSE06": 1.83, "r²SCAN+rVV10": 1.83, "rev-vdW-DF2": 1.45}, "notes_on_the_results": {"caution": ["In rev-vdW-DF2 a carrier spreads over the cell, unlike in HSE06. At the charge 0, r²SCAN+rVV10 has another shape or spin than HSE06, and rev-vdW-DF2 starts from that."]}}, "energy_released_as_the_free_neutral_atom_joins_the_sheet_eV": {"HSE06": 0.47, "r²SCAN+rVV10": 0.72, "rev-vdW-DF2": 1.33}, "charge_with_the_Fermi_level_at_mid_gap": {"HSE06": "+1", "screened hybrid": "+1", "r²SCAN+rVV10": "+1", "rev-vdW-DF2": "+1"}, "charges_stable_within_the_gap": {"HSE06": [2, 1, 0], "screened hybrid": [2, 1, 0]}, "charge_transition_levels": [{"transition": "(+2/+1)", "caution": "Some of these results are doubtful; see the notes after them.", "from_the_vacuum_eV": {"HSE06": -5.85, "screened hybrid": -5.82, "r²SCAN+rVV10": -5.86, "rev-vdW-DF2": -6.06, "r²SCAN+rVV10 with spin–orbit coupling": -5.88}, "above_the_valence_band_eV": {"HSE06": 0.33, "screened hybrid": 0.68, "r²SCAN+rVV10": 0.13, "rev-vdW-DF2": -0.29, "r²SCAN+rVV10 with spin–orbit coupling": -0.05}, "below_the_conduction_band_eV": {"HSE06": 0.88, "screened hybrid": 1.14, "r²SCAN+rVV10": 0.71, "rev-vdW-DF2": 0.75, "r²SCAN+rVV10 with spin–orbit coupling": 0.74}, "notes_on_the_results": {"caution": ["At the charge +1, r²SCAN+rVV10 has another shape or spin than HSE06, and rev-vdW-DF2 starts from that."]}}, {"transition": "(+1/0)", "caution": "Some of these results are doubtful; see the notes after them.", "from_the_vacuum_eV": {"HSE06": -5.28, "screened hybrid": -5.36, "r²SCAN+rVV10": -5.33, "rev-vdW-DF2": -5.47, "r²SCAN+rVV10 with spin–orbit coupling": -5.42}, "above_the_valence_band_eV": {"HSE06": 0.9, "screened hybrid": 1.14, "r²SCAN+rVV10": 0.66, "rev-vdW-DF2": 0.29, "r²SCAN+rVV10 with spin–orbit coupling": 0.41}, "below_the_conduction_band_eV": {"HSE06": 0.3, "screened hybrid": 0.68, "r²SCAN+rVV10": 0.18, "rev-vdW-DF2": 0.16, "r²SCAN+rVV10 with spin–orbit coupling": 0.28}, "notes_on_the_results": {"caution": ["In rev-vdW-DF2 a carrier spreads over the cell, unlike in HSE06. At the charge +1, r²SCAN+rVV10 has another shape or spin than HSE06, and rev-vdW-DF2 starts from that. At the charge 0, r²SCAN+rVV10 has another shape or spin than HSE06, and rev-vdW-DF2 starts from that."]}}], "agreement_of_the_methods": "HSE06, r²SCAN+rVV10 and rev-vdW-DF2 agree on the sign of the formation energy from the elements, and span 0.38 eV, or 21% of the largest. HSE06, screened hybrid, r²SCAN+rVV10 and rev-vdW-DF2 agree on its charge at mid-gap. From the vacuum, the 4 functionals' (+2/+1) levels span 0.24 eV, or 20% of HSE06's gap. From the vacuum, the 4 functionals' (+1/0) levels span 0.19 eV, or 16% of HSE06's gap.", "states": [{"charge": 2, "method": "HSE06", "net_spin_μB": 1, "structure": "One Bi lies 1.88 Å beyond the sheet's outer plane of atoms, bridging two atoms, with 2 Se at 2.67 Å and 1 Zr at 3.70 Å.", "largest_moments_μB": ["Bi 0.77"], "Bader_charges_e": ["Bi +0.93"], "one_electron_levels_in_the_gap_eV": {"HSE06": [], "r²SCAN+rVV10 with spin–orbit coupling": ["0.38: empty"]}, "charge_correction_eV": 1.95, "nearest_atoms": ["Bi 0.00 0.00 3.35", "Se 1.89 -0.34 1.49", "Se -1.89 -0.34 1.49", "Se 0.00 2.95 1.45", "Zr 0.00 0.86 -0.25", "Se 0.00 -3.58 1.49"], "next_states_found": [{"higher_by_eV": {"HSE06": 0.13}, "net_spin_μB": 1, "structure": "One Bi lies 1.47 Å beyond the sheet's outer plane of atoms, in line with a site of Zr along the normal, with 3 Se at 2.73 Å and 1 Zr at 3.07 Å."}]}, {"charge": 1, "method": "HSE06", "net_spin_μB": 0, "structure": "One Bi lies 1.70 Å beyond the sheet's outer plane of atoms, with 2 Se at 2.68 Å and 1 Zr at 3.03 Å. The sheet bends by 0.2 Å across the cell.", "Bader_charges_e": ["Bi +0.64"], "one_electron_levels_in_the_gap_eV": {"HSE06": ["0.13: filled, 41% on Se, 33% on Bi, 26% on Zr"], "r²SCAN+rVV10 with spin–orbit coupling": ["0.04 (×2): filled"]}, "charge_correction_eV": 0.53, "nearest_atoms": ["Bi 0.00 0.00 3.39", "Se 2.01 -0.72 1.77", "Se -2.01 -0.72 1.77", "Zr 0.00 0.69 0.44", "Se 0.00 3.08 1.69"], "next_states_found": [{"higher_by_eV": {"HSE06": 0.04}, "net_spin_μB": 0, "structure": "One Bi lies 1.45 Å beyond the sheet's outer plane of atoms, in line with a site of Zr along the normal, with 3 Se at 2.78 and 2.80 (×2) Å and 1 Zr at 2.88 Å."}, {"higher_by_eV": {"HSE06": 0.14}, "net_spin_μB": 2, "structure": "One Bi lies 2.60 Å beyond the sheet's outer plane of atoms, in line with a site of Se along the normal, with 1 Se at 2.66 Å."}]}, {"charge": 0, "method": "HSE06", "net_spin_μB": 1, "structure": "One Bi lies 1.84 Å beyond the sheet's outer plane of atoms, with 1 Se at 2.64 Å and 1 Zr at 3.06 Å. The sheet bends by 0.2 Å across the cell.", "largest_moments_μB": ["Bi 0.78"], "Bader_charges_e": ["Bi +0.38"], "one_electron_levels_in_the_gap_eV": {"HSE06": ["0.20: up, filled, 34% on Se, 34% on Zr, 32% on Bi", "0.37: up, filled, 61% on Bi, 27% on Se, 12% on Zr", "0.33: down, filled, 38% on Zr, 33% on Se, 29% on Bi"], "r²SCAN+rVV10 with spin–orbit coupling": ["0.54: filled"]}, "nearest_atoms": ["Bi 0.00 0.00 3.57", "Se -1.68 -0.97 1.78", "Zr 0.50 0.29 0.57", "Se 0.50 2.73 1.78", "Se 2.61 -0.93 1.78"], "next_states_found": [{"higher_by_eV": {"HSE06": 0.02}, "net_spin_μB": 1, "structure": "One Bi lies 1.71 Å beyond the sheet's outer plane of atoms, with 2 Se at 2.76 and 2.79 Å and 1 Zr at 3.00 Å. The sheet bends by 0.2 Å across the cell."}, {"higher_by_eV": {"HSE06": 0.1}, "net_spin_μB": 1, "structure": "One Bi lies 1.69 Å beyond the sheet's outer plane of atoms, with 2 Se at 2.67 Å and 1 Zr at 3.03 Å. The sheet bends by 0.1 Å across the cell."}]}], "lowest_neutral_shapes_of_the_search": [{"method": "r²SCAN+rVV10, roughly, in the small cell", "above_the_lowest_eV": 0.0, "net_spin_μB": 1, "structure": "One Bi lies 1.82 Å beyond the sheet's outer plane of atoms, with 1 Se at 2.65 Å and 1 Zr at 3.06 Å."}, {"method": "r²SCAN+rVV10, roughly, in the small cell", "above_the_lowest_eV": 0.02, "net_spin_μB": 1, "structure": "One Bi lies 1.69 Å beyond the sheet's outer plane of atoms, with 2 Se at 2.77 and 2.79 Å and 1 Zr at 3.00 Å."}, {"method": "r²SCAN+rVV10, roughly, in the small cell", "above_the_lowest_eV": 0.26, "net_spin_μB": 3, "structure": "One Bi lies 2.08 Å beyond the sheet's outer plane of atoms, in line with a site of Zr along the normal, with 3 Se at 3.05 (×2) and 3.15 Å and 1 Zr at 3.50 Å."}, {"method": "r²SCAN+rVV10, roughly, in the small cell", "above_the_lowest_eV": 0.26, "net_spin_μB": 1, "structure": "One Bi lies 2.42 Å beyond the sheet's outer plane of atoms, leaning from its nearest atom, with 1 Se at 2.65 Å."}], "run_times": ["r²SCAN+rVV10 single point in our DFT code (36 atoms): 15 s on 4 vCPUs (AMD EPYC).", "r²SCAN+rVV10 rough relaxations of the search, up to eight in turn, in our DFT code, 24 runs (37 atoms): 129 to 15,473 s each on 4 vCPUs (AMD EPYC, Intel Xeon).", "relaxations with a learned potential, and not DFT (37 atoms): 11 s on one shared H100.", "relaxations with the learned potential PET-MAD, and not DFT (37 atoms): 64 s on 16 vCPUs (Intel Xeon).", "r²SCAN+rVV10 single point in our DFT code, 5 runs (108 to 109 atoms): 42 to 435 s each on 16 vCPUs (AMD EPYC, Intel Xeon).", "r²SCAN+rVV10 relaxation in our DFT code, 13 runs (109 atoms): 102 to 1,259 s each on 16 vCPUs (AMD EPYC, AMD EPYC 9755, Intel Xeon).", "HSE06 single point in our DFT code (108 atoms): 16 s on one H200.", "HSE06 relaxation in our DFT code, 8 runs (109 atoms): 329 to 1,394 s each on 16 vCPUs (AMD EPYC, AMD EPYC 9755, Intel Xeon).", "HSE06 relaxation in our DFT code, 5 runs (109 atoms): 20 to 34 s each on one H100.", "HSE06 search for a lower electronic state in our DFT code, 5 runs (109 atoms): 37 to 58 s each on one H100.", "r²SCAN+rVV10 search for a lower electronic state in our DFT code, 6 runs (109 atoms): 482 to 1,411 s each on 16 vCPUs (AMD EPYC, Intel Xeon).", "screened hybrid single point in our DFT code (108 atoms): 32 s on one H200.", "screened hybrid single point with a search for a lower electronic state in our DFT code, 3 runs (109 atoms): 53 to 116 s each on one H100.", "rev-vdW-DF2 single point in our DFT code (108 atoms): 57 s on 16 vCPUs (AMD EPYC).", "rev-vdW-DF2 relaxation with a search for a lower electronic state in our DFT code, 3 runs (109 atoms): 87 to 531 s each on 16 vCPUs (AMD EPYC).", "r²SCAN+rVV10 spin–orbit single point in our DFT code (108 atoms): 15 s on one H200.", "r²SCAN+rVV10 spin–orbit single point with a search for a lower electronic state in our DFT code, 3 runs (109 atoms): 23 to 42 s each on one H100."]}